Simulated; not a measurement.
{"formula": "Ba3MgTa2O9", "space_group": "P-3m1", "property": "a calculation that gave no result", "of": "the paramagnet's gap, local moments and mass enhancement, from its d electrons' repulsion", "method": {"name": "DFT+DMFT, starting from the crystal as relaxed in r²SCAN", "program": "Quantum ESPRESSO 7.5", "settings": {"double_counting": "following", "kelvin": 600, "anion_u": true}, "in_general": "Dynamical mean-field theory solves open d shells' density–density repulsion by quantum Monte Carlo, without magnetic order, spin–orbit coupling or correlations between atoms. It starts from DFT, with a fixed U lowering anions' p levels. U is from linear response (±0.5 eV), and J 70% of the atom's. Gaps are mostly within 1 eV of measurement (Fe₂O₃'s is nearly doubled), γ within about threefold. Some Mott insulators stay metallic. Its bands are r²SCAN's, or PBEsol's if that loop fails, lets a d count run away or loses a high spin. In our tests its gaps on r²SCAN's and PBEsol's bands differed by up to about 0.8 eV, either way. On r²SCAN's its γ was lower in 9 of 10 metals, typically by 15%, and so further below measurement in 8. On r²SCAN's bands over a third of the high-spin oxides of Mn, Fe and Co didn't settle, and so got no values. On PBEsol's, the fluoride MnF₂'s gap is 2 to 4 eV too narrow. Quantum ESPRESSO gives the bands and U. TRIQS gives the orbitals and lattice sums, and w2dynamics the Monte Carlo, which TRIQS repeats. Our own scripts run the loop, fit the self-energy, and derive gaps, masses and γ."}, "notes": ["Its times may leave out other runs that it had begun."], "structure": {"cell": {"a": 5.781, "c": 7.102}, "sites": [["Ba", "1a", 0, 0, 0], ["Ba", "2d", "1/3", "2/3", 0.3363], ["Mg", "1b", 0, 0, 0.5], ["Ta", "2d", "1/3", "2/3", 0.823], ["O", "3e", 0.5, 0, 0], ["O", "6i", 0.1719, 0.8281, 0.6752]], "relaxed_in": "r²SCAN", "starting_structure": "a measured one from the Crystallography Open Database"}, "notes_on_the_results": {"notes": ["In PBEsol without spin, the d shell of Ta has under 0.25 states in the nearest 1.5 eV of the filled bands or of the empty ones. That is this method's cut-off, so it finds no open shell to correlate."]}, "run_times": {"this_calculation": ["Quantum ESPRESSO, PBEsol ground state with its orbital projections (15 atoms): 20 s on 16 vCPUs (AMD EPYC)."]}}